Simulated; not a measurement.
{"material": "amorphous SiO₂/largely crystalline HfO₂ with an oxide layer of 50% Al and 50% Po", "family": "dipole layers between amorphous silica and largely crystalline hafnia", "design": {"dopant": "Al", "codopant": "Po", "share": 50}, "added_cations_1e14_per_cm2": {"Al": 3.63, "Po": 3.63}, "method": "Learned potentials made this structure. NEP89 quenched the two films, and PET-MAD relaxed them, and then, with every mass set to 25 u, melted the middle of the stack at 5000 K, held it at 3200 K for 4.5 ps, cooled it to 1400 K in 9 ps and then to 100 K, and relaxed it. r²SCAN at 500 eV (PAW, Γ point, dipole correction) then relaxed it for up to 12 steps, towards 0.12 eV/Å. Atoms tagged 0 stayed where the potentials put them, and those tagged 2 moved as one body. The undoped stacks' and crystalline oxides' values were calculated beforehand in the DFT code, with the same PAW files. A threshold shift is the vacuum step of a blank, which is the same stack with a layer of HfO₂, less this stack's.", "check_against_measurements": "This method missed its check: for six elements, differences between mean shifts were 0.32 V off, where 0.25 was allowed and predicting no change gives 0.44. That supports a large change's direction, and not its size. The other quantities are unchecked. Measured with Al alone, in other stacks: +40 mV for each 10¹⁴/cm² (Suarez-Segovia et al., IEEE Electron Device Letters), and +0.12 V for 0.56 nm of its oxide (Zheng et al., IEEE Transactions on Electron Devices, 2022). No measured shift was compared for Po.", "limits": "There is no silicon channel, gate metal or fixed charge, and the layer was put at the interface by hand. The potentials have no explicit long-range electrostatics. PET-MAD's energies favour large dipoles more than r²SCAN's do, so it probably exaggerates differences between layers. The slab's free faces can set its gap. The melt's height is fixed by an assumed volume for each oxide, which the added thickness mostly repeats.", "note": "This is one small glass. Its step scatters from glass to glass by 0.6 to 1.2 V, depending on the layer, so only the mean of many is a prediction. A state's shares are as the DFT code divides it among the atoms, and another division would give other shares.", "zero_of_the_shifts": "The blank only adds HfO₂ to HfO₂, which should shift nothing, yet its vacuum step lies 0.26 ± 0.05 V from that of the stack with no layer, for an unknown cause. So the zero of these shifts is unsure by about that much, and those from the blank were mostly more negative than the measured ones.", "threshold_shift_of_all_cells_V": {"mean": -0.625, "standard_error": 0.078, "cells": 123, "mean_from_the_stack_with_no_layer": -0.358}, "r2SCAN": {"vacuum_step_hafnia_less_silica_eV": -1.653, "slab_gap_eV": 3.733, "highest_filled_state_shares": {"O": 0.91, "Si": 0.0, "Hf": 0.04, "Po": 0.04, "Al": 0.0}, "lowest_empty_state_shares": {"O": 0.45, "Si": 0.03, "Hf": 0.01, "Po": 0.51, "Al": 0.01}, "threshold_shift_V": 0.363, "largest_force_left_eV_per_angstrom": 0.056, "dopants": {"Al": {"effective_coordination_number": 4.18, "oxygen_bond_angstrom": 1.777, "share_of_its_oxygens_on_Si": 0.56, "share_of_its_oxygens_on_Hf": 0.38}, "Po": {"effective_coordination_number": 3.82, "oxygen_bond_angstrom": 2.068, "share_of_its_oxygens_on_Si": 0.24, "share_of_its_oxygens_on_Hf": 0.71}}, "Si_O_Si_bridges": 41, "oxygens_on_one_Si": 14, "O_O_bonds": 0}, "structure_from_the_learned_potentials": {"cell_angstrom": [10.5, 10.5, 29.0], "elements": "O O O Si O Si Si Si Si O O O Si O O Si O O Si O Si O O Si O Si O Si O Si O O O O O Si O O Si O Si O O O O O O Si O O O O O O O Si O Si Si Si Si O Si O O O O O Si O O O O Hf O Hf Hf O O O O O O O O O Hf Hf O O O Hf O Hf O O O O Hf O Hf O O O Hf O Hf Hf O O O O Hf Hf Hf O Hf Hf O Hf O O O Hf Hf Hf O O O Hf O Hf O O O O O O O O Hf O O O Po O O O Al Po O O Po O O Al Po O O O Al O Al O O O", "tags": "1010011110010111110000110000100011111101010100100001000111101011010101002212212212222111212111222221221121112122122111121111221212211121211112221111111111111111111111", "positions_angstrom": [[3.108, 5.62, 9.69], [8.64, 5.703, 7.537], [2.345, 10.075, 9.563], [5.654, 4.928, 6.728], [6.681, 10.021, 8.837], [5.96, 0.94, 9.082], [3.733, 3.044, 15.925], [1.929, 7.287, 12.359], [1.723, 4.87, 9.224], [6.353, 4.644, 8.174], [8.553, 8.902, 7.419], [1.208, 3.148, 12.677], [1.719, 0.686, 8.518], [9.909, 7.516, 19.15], [7.494, 6.078, 11.746], [9.138, 0.653, 11.171], [4.555, 0.791, 9.822], [9.531, 2.195, 10.996], [2.967, 1.622, 5.949], [2.766, 3.223, 5.638], [8.082, 9.222, 8.917], [2.188, 3.916, 8.007], [7.883, 7.918, 9.878], [0.534, 4.569, 13.241], [8.873, 7.211, 5.39], [7.969, 4.474, 8.384], [9.904, 9.843, 5.378], [2.728, 4.519, 6.592], [9.603, 4.737, 12.485], [0.227, 0.651, 5.919], [0.451, 7.987, 6.76], [4.494, 1.259, 5.456], [5.284, 1.953, 12.382], [8.991, 10.273, 9.792], [8.44, 4.541, 9.918], [2.962, 7.24, 9.544], [1.228, 1.796, 9.516], [6.096, 8.228, 11.905], [8.563, 2.838, 5.996], [2.65, 1.487, 11.564], [8.208, 5.837, 5.967], [6.734, 2.014, 10.026], [2.876, 1.287, 7.543], [7.683, 0.808, 12.059], [8.455, 3.114, 7.61], [5.592, 3.574, 5.862], [1.568, 5.753, 12.815], [9.53, 8.482, 6.206], [0.432, 0.506, 7.535], [6.58, 5.996, 5.919], [1.726, 0.815, 5.257], [1.844, 7.583, 10.732], [4.114, 5.325, 6.853], [0.811, 6.047, 8.546], [7.326, 1.817, 5.581], [7.592, 7.667, 11.459], [3.883, 9.738, 11.803], [3.337, 0.245, 10.685], [4.513, 8.261, 11.604], [1.43, 6.865, 7.294], [6.731, 2.086, 11.648], [1.761, 5.754, 6.143], [8.292, 4.678, 11.529], [0.976, 4.228, 10.428], [8.563, 4.352, 5.311], [3.593, 7.348, 12.602], [5.712, 1.647, 7.695], [4.366, 7.879, 10.031], [5.797, 2.002, 6.124], [7.311, 3.522, 12.122], [2.737, 7.598, 7.924], [9.898, 2.016, 5.615], [8.202, 3.036, 21.929], [9.676, 10.035, 23.314], [4.417, 7.438, 19.475], [9.678, 3.035, 23.314], [1.839, 8.285, 22.211], [5.219, 5.529, 17.945], [0.472, 4.783, 23.682], [2.952, 6.535, 21.926], [9.263, 4.196, 19.488], [5.673, 6.537, 21.732], [8.531, 1.286, 23.743], [3.28, 4.785, 23.74], [8.2, 6.538, 21.93], [3.462, 9.57, 15.35], [5.584, 2.853, 19.668], [4.944, 10.243, 16.499], [0.471, 8.286, 23.685], [7.17, 8.319, 20.079], [5.672, 10.035, 21.733], [7.566, 10.094, 19.188], [4.079, 1.239, 19.638], [3.362, 5.89, 18.581], [0.425, 3.034, 21.726], [5.72, 1.285, 23.689], [2.954, 3.035, 21.926], [8.531, 8.287, 23.743], [4.426, 3.034, 23.316], [6.816, 1.271, 20.164], [7.089, 1.286, 22.218], [3.278, 1.286, 23.74], [9.173, 1.207, 16.596], [8.64, 9.278, 17.592], [7.091, 4.786, 22.216], [5.764, 10.039, 18.429], [6.292, 6.546, 19.413], [4.054, 9.689, 19.747], [0.423, 10.034, 21.727], [6.518, 4.736, 20.177], [0.423, 6.536, 21.727], [8.532, 4.788, 23.742], [9.31, 7.241, 17.182], [7.087, 8.287, 22.22], [1.841, 4.784, 22.211], [6.162, 5.779, 15.09], [6.656, 4.656, 16.691], [2.161, 8.795, 16.569], [2.677, 4.098, 16.633], [4.423, 10.035, 23.317], [3.617, 1.687, 16.872], [0.624, 2.962, 17.702], [1.86, 5.221, 19.885], [10.458, 5.706, 19.633], [1.84, 1.286, 22.21], [9.676, 6.536, 23.314], [0.206, 8.405, 16.17], [5.72, 4.784, 23.687], [8.48, 7.253, 15.36], [4.424, 6.534, 23.317], [5.675, 3.034, 21.732], [9.008, 2.745, 18.162], [5.233, 3.519, 15.879], [1.535, 1.109, 19.941], [3.278, 8.285, 23.738], [9.357, 10.14, 14.669], [0.471, 1.286, 23.682], [5.893, 8.51, 16.246], [7.644, 6.208, 17.86], [3.229, 2.529, 14.453], [2.508, 2.256, 18.506], [2.951, 10.036, 21.927], [8.2, 10.036, 21.93], [5.719, 8.285, 23.692], [3.492, 3.076, 12.54], [0.432, 4.435, 14.84], [10.251, 10.49, 12.093], [8.319, 3.54, 16.193], [0.873, 4.324, 16.516], [6.684, 7.625, 14.614], [3.754, 3.694, 19.064], [2.592, 6.986, 17.196], [8.166, 1.619, 14.895], [3.395, 9.693, 17.907], [8.607, 8.308, 12.517], [0.708, 2.593, 10.931], [0.375, 9.945, 19.466], [9.146, 1.01, 19.19], [2.094, 8.755, 20.024], [6.456, 0.78, 15.556], [9.835, 10.022, 16.421], [0.989, 8.269, 13.211], [9.985, 9.194, 13.198], [0.91, 10.401, 17.413], [6.885, 3.04, 18.17], [0.103, 5.628, 17.471]]}, "structure_after_r2SCAN": {"cell_angstrom": [10.5, 10.5, 29.0], "elements": "O O O Si O Si Si Si Si O O O Si O O Si O O Si O Si O O Si O Si O Si O Si O O O O O Si O O Si O Si O O O O O O Si O O O O O O O Si O Si Si Si Si O Si O O O O O Si O O O O Hf O Hf Hf O O O O O O O O O Hf Hf O O O Hf O Hf O O O O Hf O Hf O O O Hf O Hf Hf O O O O Hf Hf Hf O Hf Hf O Hf O O O Hf Hf Hf O O O Hf O Hf O O O O O O O O Hf O O O Po O O O Al Po O O Po O O Al Po O O O Al O Al O O O", "tags": "1010011110010111110000110000100011111101010100100001000111101011010101002212212212222111212111222221221121112122122111121111221212211121211112221111111111111111111111", "positions_angstrom": [[3.108, 5.54, 9.684], [8.64, 5.703, 7.537], [2.342, 10.013, 9.51], [5.654, 4.928, 6.728], [6.681, 10.021, 8.837], [5.95, 0.934, 9.078], [3.966, 2.514, 15.824], [2.093, 7.12, 12.297], [1.694, 4.855, 9.21], [6.353, 4.644, 8.174], [8.553, 8.902, 7.419], [1.282, 3.027, 12.538], [1.719, 0.686, 8.518], [10.221, 6.954, 19.023], [7.559, 5.97, 11.741], [9.194, 0.551, 11.181], [4.548, 0.76, 9.816], [9.526, 2.098, 10.956], [2.967, 1.622, 5.949], [2.766, 3.223, 5.638], [8.082, 9.222, 8.917], [2.188, 3.916, 8.007], [7.88, 7.856, 9.796], [0.649, 4.414, 13.193], [8.873, 7.211, 5.39], [7.969, 4.474, 8.384], [9.904, 9.843, 5.378], [2.728, 4.519, 6.592], [9.675, 4.624, 12.506], [0.227, 0.651, 5.919], [0.451, 7.987, 6.76], [4.494, 1.259, 5.456], [5.395, 1.81, 12.43], [9.042, 10.192, 9.801], [8.461, 4.473, 9.915], [3.042, 7.159, 9.497], [1.352, 1.788, 9.578], [6.217, 8.119, 11.884], [8.563, 2.838, 5.996], [2.743, 1.208, 11.677], [8.208, 5.837, 5.967], [6.746, 1.965, 10.046], [2.876, 1.287, 7.543], [7.747, 0.68, 12.048], [8.455, 3.114, 7.61], [5.592, 3.574, 5.862], [1.674, 5.608, 12.76], [9.53, 8.482, 6.206], [0.432, 0.506, 7.535], [6.58, 5.996, 5.919], [1.726, 0.815, 5.257], [1.958, 7.525, 10.704], [4.114, 5.325, 6.853], [0.811, 6.047, 8.546], [7.326, 1.817, 5.581], [7.682, 7.554, 11.372], [3.978, 9.543, 11.698], [3.37, 0.09, 10.65], [4.645, 8.094, 11.532], [1.43, 6.865, 7.294], [6.81, 1.978, 11.664], [1.761, 5.754, 6.143], [8.365, 4.561, 11.535], [0.843, 4.253, 10.364], [8.563, 4.352, 5.311], [3.753, 7.129, 12.51], [5.712, 1.647, 7.695], [4.494, 7.712, 9.956], [5.797, 2.002, 6.124], [7.396, 3.41, 12.145], [2.737, 7.598, 7.924], [9.898, 2.016, 5.615], [8.519, 2.35, 21.774], [9.993, 9.349, 23.158], [4.726, 6.801, 19.295], [9.994, 2.349, 23.158], [2.155, 7.599, 22.055], [5.518, 4.864, 17.81], [0.789, 4.097, 23.526], [3.268, 5.849, 21.771], [9.586, 3.599, 19.388], [5.99, 5.851, 21.577], [8.848, 0.6, 23.587], [3.596, 4.099, 23.585], [8.517, 5.852, 21.774], [3.785, 8.967, 15.165], [5.898, 2.19, 19.516], [5.258, 9.607, 16.339], [0.788, 7.6, 23.529], [7.475, 7.64, 19.931], [5.988, 9.349, 21.577], [7.859, 9.429, 19.073], [4.396, 0.574, 19.438], [3.638, 5.24, 18.368], [0.742, 2.348, 21.57], [6.037, 0.599, 23.534], [3.271, 2.349, 21.77], [8.848, 7.601, 23.587], [4.742, 2.348, 23.161], [7.116, 0.603, 20.011], [7.406, 0.6, 22.062], [3.595, 0.6, 23.584], [9.402, 0.603, 16.554], [8.944, 8.662, 17.484], [7.407, 4.1, 22.06], [6.079, 9.361, 18.274], [6.582, 5.875, 19.275], [4.352, 8.99, 19.567], [0.739, 9.348, 21.571], [6.839, 4.062, 20.018], [0.74, 5.85, 21.572], [8.849, 4.102, 23.586], [9.599, 6.647, 17.034], [7.404, 7.601, 22.064], [2.158, 4.098, 22.055], [6.484, 5.144, 14.939], [6.948, 4.028, 16.55], [2.454, 8.209, 16.368], [2.977, 3.622, 16.578], [4.739, 9.349, 23.161], [3.835, 1.122, 16.7], [0.912, 2.37, 17.532], [2.163, 4.597, 19.695], [10.764, 5.128, 19.514], [2.156, 0.6, 22.054], [9.993, 5.85, 23.158], [0.48, 7.814, 16.043], [6.037, 4.098, 23.531], [8.782, 6.658, 15.194], [4.74, 5.848, 23.161], [5.992, 2.348, 21.576], [9.334, 2.105, 18.108], [5.488, 2.918, 15.741], [1.852, 0.461, 19.816], [3.595, 7.599, 23.583], [9.581, 9.65, 14.608], [0.788, 0.6, 23.526], [6.226, 7.902, 16.039], [7.932, 5.591, 17.704], [3.289, 2.186, 14.369], [2.82, 1.609, 18.41], [3.267, 9.35, 21.771], [8.517, 9.35, 21.774], [6.036, 7.599, 23.536], [3.575, 2.797, 12.508], [0.684, 4.162, 14.779], [10.314, 10.408, 12.106], [8.654, 2.967, 16.065], [1.156, 3.79, 16.415], [6.998, 6.97, 14.45], [4.071, 3.046, 18.942], [2.906, 6.416, 17.015], [8.43, 1.081, 14.872], [3.692, 9.064, 17.727], [8.792, 8.131, 12.357], [0.651, 2.624, 10.863], [0.696, 9.297, 19.315], [9.484, 0.347, 19.116], [2.406, 8.083, 19.856], [6.726, 0.238, 15.469], [10.118, 9.438, 16.321], [1.2, 8.133, 13.155], [10.173, 8.969, 13.055], [1.206, 9.792, 17.28], [7.219, 2.387, 18.022], [0.396, 5.064, 17.39]]}, "run_times": ["melt and quench of 2 cells with the learned potential PET-MAD, 64 runs (166 atoms): 2,505 to 5,119 s each on 4 vCPUs (AMD EPYC, Intel Xeon).", "r²SCAN relaxation, 127 runs (166 atoms): 404 to 3,787 s each on 16 vCPUs (AMD EPYC, Intel Xeon).", "HSE06 single point, 4 runs (166 atoms): 652 to 1,815 s each on 16 vCPUs (AMD EPYC, Intel Xeon)."]}